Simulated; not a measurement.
{"formula": "Y5Mn2Te2", "space_group": "Cmcm", "property": "electric field gradients and quadrupole couplings", "method": {"name": "r²SCAN+rVV10", "program": "dft", "known_error": "In our tests on 74 crystals, none a known magnet or with a U, 83 quadrupole couplings lay typically 10% from the measured ones, but small ones can be far off, and in four salts with nearly degenerate d orbitals Fe's Mössbauer splittings were mostly 1.6 to 3 times too large."}, "notes": ["The gradients are for atoms at rest. Vzz is the tensor's principal value of largest size. A coupling is the size of eQVzz/h, for the isotope's tabulated quadrupole moment Q (Stone, IAEA, INDC(NDS)-0833, 2021). A site's number counts its element's sites in the structure's order.", "Spin–orbit coupling is left out, which can move the gradients at and beside Te. In our tests it moved some heavy elements' by next to nothing, and Bi's in Bi₂Se₃ by over half.", "The remaining notes are on the crystal's structure and ground state.", "r²SCAN+rVV10 can give a metal moments that are too large, or that the real one lacks, and can choose the wrong order."], "caution": "Some of these results are doubtful; see the notes after them.", "structure": {"cell": {"a": 3.92, "b": 15.529, "c": 15.565}, "sites": [["Y", "4c", 0, 0.1066, 0.25], ["Y", "8f", 0, 0.247, 0.6178], ["Y", "8f", 0, 0.4661, 0.1115], ["Mn", "4c", 0, 0.3166, 0.25], ["Mn", "4c", 0, 0.9105, 0.25], ["Te", "8f", 0, 0.1154, 0.0376]], "relaxed_in": "r²SCAN+rVV10", "starting_structure": "a calculated one from the Open Quantum Materials Database"}, "values": {"sites": {"Y1": {"Vzz_1e21_V_per_m2": 9.01, "asymmetry": 0.96}, "Y2": {"Vzz_1e21_V_per_m2": 2.74, "asymmetry": 0.57}, "Y3": {"Vzz_1e21_V_per_m2": 3.59, "asymmetry": 0.59}, "Mn1": {"Vzz_1e21_V_per_m2": 3.09, "asymmetry": 0.25, "Vzz_axis": "along a", "isotope": "55Mn", "quadrupole_coupling_size_MHz": 24.7, "highest_NQR_line_MHz": 7.31}, "Mn2": {"Vzz_1e21_V_per_m2": 2.4, "asymmetry": 0.72, "Vzz_axis": "along a", "isotope": "55Mn", "quadrupole_coupling_size_MHz": 19.2, "highest_NQR_line_MHz": 5.32}, "Te": {"Vzz_1e21_V_per_m2": 7.32, "asymmetry": 0.68}}}, "ground_state": {"method": "r²SCAN+rVV10", "program": "dft", "energy_above_hull_meV_per_atom": 15, "magnetic_order": "antiferromagnetic"}, "notes_on_the_results": {"notes": ["By Löwdin's projections, Mn1's d orbitals hold 5.55 electrons, and dxy + dx²−y² − (dxz + dyz)/2 − dz² is −0.02, with z along the axis of Vzz; Mn2's d orbitals hold 5.54 electrons, and dxy + dx²−y² − (dxz + dyz)/2 − dz² is −0.03, with z along the axis of Vzz. These counts move charge from anions to cations, so they compare only between sites with like neighbours, and to about 0.03 electron. A positive imbalance makes Vzz more positive, but uneven p orbitals, which aren't counted, often outweigh it.", "At Y1, Y2, Y3 and Te, a coarser mesh of k-points may change the gradient by up to a quarter, or by 0.04 × 10²¹ V/m² where it is small.", "The gradients are those of the magnetic state, whose order, uneven filling of the orbitals or slight distortion can give a site a gradient or an asymmetry that the structure's symmetry forbids. Where it makes a site's atoms differ, the largest is given. Vzz runs from +2.59 to +2.74 at Y2, from +3.28 to +3.59 at Y3 and from +7.03 to +7.32 at Te. An NQR line leaves out the hyperfine field of that order, which would split it.", "Where the asymmetry is near 1, Vzz's sign and axis say little.", "The remaining notes are on the crystal's structure and ground state.", "The crystal's relaxation moved far from the starting structure.", "In its magnetic order, a distortion shifts atoms by up to 0.01 Å, which is averaged out in the structure that is given."]}, "run_times": {"this_property": ["r²SCAN+rVV10 single point with electric field gradients, 2 runs (36 atoms, spin-polarised): 24 min (90 k-points) and 35 min (150 k-points) on 32 vCPUs (Intel Xeon).", "r²SCAN+rVV10 single point with electric field gradients, with its SCF unconverged (36 atoms, 90 k-points, spin-polarised): 9.6 min on 16 vCPUs (AMD EPYC).", "r²SCAN+rVV10 single point (36 atoms, 150 k-points, spin-polarised): 27 min on 32 vCPUs (Intel Xeon).", "Together these used 49 vCPU-hours."]}}